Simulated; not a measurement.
{"material": "amorphous SiO₂/largely crystalline HfO₂ with an oxide layer of 75% Ca and 25% Sr", "family": "dipole layers between amorphous silica and largely crystalline hafnia", "design": {"dopant": "Sr", "codopant": "Ca", "share": 75}, "added_cations_1e14_per_cm2": {"Ca": 5.44, "Sr": 1.81}, "method": "Learned potentials made this structure. NEP89 quenched the two films, and PET-MAD relaxed them, and then, with every mass set to 25 u, melted the middle of the stack at 5000 K, held it at 3200 K for 4.5 ps, cooled it to 1400 K in 9 ps and then to 100 K, and relaxed it. r²SCAN at 500 eV (PAW, Γ point, dipole correction) then relaxed it for up to 12 steps, towards 0.12 eV/Å. Atoms tagged 0 stayed where the potentials put them, and those tagged 2 moved as one body. The undoped stacks' and crystalline oxides' values were calculated beforehand in the DFT code, with the same PAW files. A threshold shift is the vacuum step of a blank, which is the same stack with a layer of HfO₂, less this stack's.", "check_against_measurements": "This method missed its check: for six elements, differences between mean shifts were 0.32 V off, where 0.25 was allowed and predicting no change gives 0.44. That supports a large change's direction, and not its size. The other quantities are unchecked. No measured shift was compared for Ca. Measured with Sr alone, in other stacks: the most negative of five caps of unknown dose (Kirsch et al., Applied Physics Letters, 2008), whose shifts were 0.25 to 0.6 V in size (Sivasubramani et al., VLSI Symposium 2007).", "limits": "There is no silicon channel, gate metal or fixed charge, and the layer was put at the interface by hand. The potentials have no explicit long-range electrostatics. PET-MAD's energies favour large dipoles more than r²SCAN's do, so it probably exaggerates differences between layers. The slab's free faces can set its gap. The melt's height is fixed by an assumed volume for each oxide, which the added thickness mostly repeats.", "note": "This is one small glass. Its step scatters from glass to glass by 0.6 to 1.2 V, depending on the layer, so only the mean of many is a prediction. A state's shares are as the DFT code divides it among the atoms, and another division would give other shares.", "zero_of_the_shifts": "The blank only adds HfO₂ to HfO₂, which should shift nothing, yet its vacuum step lies 0.26 ± 0.05 V from that of the stack with no layer, for an unknown cause. So the zero of these shifts is unsure by about that much, and those from the blank were mostly more negative than the measured ones.", "threshold_shift_of_all_cells_V": {"mean": -0.994, "standard_error": 0.088, "cells": 128, "mean_from_the_stack_with_no_layer": -0.729}, "r2SCAN": {"vacuum_step_hafnia_less_silica_eV": 0.077, "slab_gap_eV": 4.055, "highest_filled_state_shares": {"Si": 0.0, "O": 0.95, "Hf": 0.04, "Ca": 0.01, "Sr": 0.0}, "lowest_empty_state_shares": {"Si": 0.26, "O": 0.67, "Hf": 0.0, "Ca": 0.01, "Sr": 0.05}, "threshold_shift_V": -1.605, "largest_force_left_eV_per_angstrom": 0.044, "dopants": {"Ca": {"effective_coordination_number": 4.73, "oxygen_bond_angstrom": 2.337, "share_of_its_oxygens_on_Si": 0.65, "share_of_its_oxygens_on_Hf": 0.58}, "Sr": {"effective_coordination_number": 4.61, "oxygen_bond_angstrom": 2.571, "share_of_its_oxygens_on_Si": 1.0, "share_of_its_oxygens_on_Hf": 0.0}}, "Si_O_Si_bridges": 39, "oxygens_on_one_Si": 18, "O_O_bonds": 0}, "structure_from_the_learned_potentials": {"cell_angstrom": [10.5, 10.5, 29.0], "elements": "Si O O O O O O O O O Si O Si O O Si Si Si O O O O Si O O O O O Si O O Si O O O Si Si O O O O O O O O Si O Si O O Si Si Si O Si Si Si Si O O Si O O Si O O O Si O O Si O O O Hf Hf Hf O O Hf Hf O O O O Hf O O O Hf O O Hf O O O Hf O O Hf Hf Hf O Hf O O O O Hf O Hf O O O Hf Hf O O O O Hf O Hf O Hf O O O O Hf O O O O O O O Hf O O O O Hf Hf Ca O O Ca Ca Sr Sr O O O O Ca O Ca Ca O", "tags": "1011111110001011000010010010010011111100010010001011111110001100110001112112111111112222111212121212212112212222211121222121221212221121112112221111111111111111", "positions_angstrom": [[9.298, 4.239, 16.037], [1.604, 3.578, 8.735], [8.989, 1.536, 9.886], [3.187, 10.214, 14.23], [7.95, 4.876, 11.746], [8.004, 9.614, 9.83], [9.24, 10.321, 11.902], [5.786, 4.506, 10.371], [6.684, 0.439, 11.733], [5.848, 6.997, 9.098], [1.526, 3.075, 7.202], [8.261, 9.441, 5.471], [9.417, 1.407, 11.445], [1.726, 1.472, 7.137], [1.612, 6.032, 9.838], [1.178, 4.493, 10.005], [8.939, 3.014, 6.117], [4.393, 4.19, 7.144], [9.164, 0.213, 7.594], [5.529, 4.785, 6.086], [3.11, 8.058, 9.426], [5.599, 0.946, 6.3], [9.341, 0.075, 5.976], [2.673, 0.055, 10.182], [7.541, 5.536, 7.655], [2.897, 3.779, 6.538], [6.055, 2.89, 12.334], [0.413, 10.182, 5.714], [8.28, 0.438, 8.914], [2.086, 3.8, 11.198], [4.138, 5.215, 8.377], [7.196, 8.347, 6.103], [10.095, 4.54, 10.309], [7.334, 8.321, 12.2], [2.419, 2.038, 15.439], [2.149, 0.92, 14.314], [2.651, 7.019, 10.578], [0.088, 5.227, 15.771], [1.435, 9.415, 7.954], [3.192, 10.084, 6.066], [8.231, 4.339, 5.414], [0.952, 3.657, 13.614], [5.116, 2.912, 7.84], [6.744, 0.899, 8.629], [8.438, 6.6, 9.777], [7.1, 5.345, 6.096], [7.702, 2.66, 7.141], [7.386, 6.855, 8.599], [0.608, 0.439, 14.183], [7.171, 6.848, 5.415], [1.474, 2.837, 12.375], [4.987, 5.737, 9.653], [7.011, 1.638, 12.845], [9.952, 2.7, 15.991], [2.899, 9.571, 8.958], [9.153, 5.741, 10.981], [7.75, 9.61, 11.455], [1.708, 10.411, 6.698], [7.702, 8.119, 7.632], [9.097, 1.572, 5.325], [6.402, 4.481, 11.913], [5.761, 5.388, 13.059], [4.488, 10.1, 8.295], [6.295, 1.896, 7.438], [9.819, 6.646, 12.071], [8.522, 2.188, 12.533], [5.653, 8.899, 6.121], [4.717, 10.113, 6.686], [10.487, 3.394, 6.628], [6.876, 1.185, 14.348], [6.494, 7.94, 16.281], [4.019, 6.167, 10.868], [4.771, 6.014, 23.674], [9.009, 5.98, 19.726], [5.429, 5.989, 18.199], [6.21, 9.517, 22.148], [10.415, 2.36, 18.082], [6.733, 7.829, 17.966], [5.715, 6.474, 16.169], [7.841, 0.773, 19.529], [2.498, 7.902, 19.548], [3.99, 0.643, 17.937], [6.526, 2.526, 20.026], [6.445, 6.049, 19.972], [2.33, 6.016, 23.623], [0.96, 2.516, 22.143], [10.022, 9.516, 23.674], [5.095, 0.767, 21.857], [1.598, 6.002, 19.869], [5.222, 2.492, 18.271], [3.694, 9.589, 19.878], [10.344, 7.766, 21.86], [10.441, 9.54, 18.404], [5.096, 7.765, 21.861], [1.186, 9.549, 20.056], [10.346, 4.267, 21.858], [8.049, 7.753, 19.559], [2.33, 2.516, 23.616], [4.191, 7.552, 18.551], [8.876, 4.264, 23.252], [6.213, 2.516, 22.153], [7.921, 4.278, 19.507], [10.022, 6.015, 23.674], [5.169, 9.529, 18.449], [1.399, 8.132, 17.94], [5.096, 4.264, 21.86], [2.371, 0.763, 21.661], [9.307, 7.966, 17.969], [0.961, 6.016, 22.148], [2.33, 9.519, 23.621], [3.623, 4.263, 23.249], [7.581, 2.518, 23.63], [7.624, 4.261, 21.667], [2.609, 1.744, 12.807], [2.413, 4.108, 19.492], [1.741, 3.955, 15.482], [7.623, 0.771, 21.668], [1.135, 2.502, 19.956], [7.622, 7.765, 21.666], [4.771, 9.515, 23.672], [3.624, 0.764, 23.246], [9.029, 9.593, 19.89], [6.21, 6.014, 22.15], [6.541, 4.235, 18.023], [3.625, 7.764, 23.25], [7.58, 9.519, 23.621], [5.391, 9.14, 16.382], [2.373, 4.267, 21.662], [6.493, 9.49, 20.013], [8.875, 7.765, 23.25], [10.024, 2.514, 23.672], [10.344, 0.765, 21.856], [7.713, 8.164, 15.321], [9.165, 4.262, 17.713], [4.771, 2.513, 23.675], [3.691, 2.487, 19.682], [6.45, 0.764, 18.1], [2.596, 0.775, 19.488], [7.581, 6.017, 23.623], [1.189, 0.739, 18.019], [9.018, 2.49, 19.56], [2.373, 7.765, 21.666], [0.96, 9.516, 22.146], [8.876, 0.765, 23.251], [9.068, 0.735, 15.222], [5.049, 2.685, 16.368], [2.316, 7.588, 12.014], [4.826, 0.643, 15.539], [8.169, 6.716, 13.65], [1.22, 9.66, 12.157], [4.385, 1.623, 10.69], [1.434, 3.829, 17.697], [3.988, 4.68, 18.427], [0.432, 1.859, 11.563], [8.043, 4.608, 15.147], [0.102, 6.162, 17.944], [9.191, 0.613, 17.718], [3.804, 6.504, 13.438], [5.769, 4.367, 15.232], [3.243, 5.027, 14.959]]}, "structure_after_r2SCAN": {"cell_angstrom": [10.5, 10.5, 29.0], "elements": "Si O O O O O O O O O Si O Si O O Si Si Si O O O O Si O O O O O Si O O Si O O O Si Si O O O O O O O O Si O Si O O Si Si Si O Si Si Si Si O O Si O O Si O O O Si O O Si O O O Hf Hf Hf O O Hf Hf O O O O Hf O O O Hf O O Hf O O O Hf O O Hf Hf Hf O Hf O O O O Hf O Hf O O O Hf Hf O O O O Hf O Hf O Hf O O O O Hf O O O O O O O Hf O O O O Hf Hf Ca O O Ca Ca Sr Sr O O O O Ca O Ca Ca O", "tags": "1011111110001011000010010010010011111100010010001011111110001100110001112112111111112222111212121212212112212222211121222121221212221121112112221111111111111111", "positions_angstrom": [[9.677, 4.5, 15.922], [1.604, 3.578, 8.735], [9.035, 1.554, 9.834], [3.377, 10.29, 14.191], [8.064, 4.944, 11.729], [8.014, 9.644, 9.86], [9.292, 10.409, 11.894], [5.88, 4.558, 10.352], [6.759, 0.552, 11.768], [5.848, 6.997, 9.098], [1.526, 3.075, 7.202], [8.261, 9.441, 5.471], [9.499, 1.481, 11.387], [1.726, 1.472, 7.137], [1.671, 6.067, 9.837], [1.241, 4.527, 9.994], [8.939, 3.014, 6.117], [4.393, 4.19, 7.144], [9.164, 0.213, 7.594], [5.529, 4.785, 6.086], [3.149, 8.062, 9.409], [5.599, 0.946, 6.3], [9.341, 0.075, 5.976], [2.664, 0.041, 10.195], [7.541, 5.536, 7.655], [2.897, 3.779, 6.538], [6.156, 3.015, 12.358], [0.413, 10.182, 5.714], [8.28, 0.438, 8.914], [2.192, 3.817, 11.125], [4.138, 5.215, 8.377], [7.196, 8.347, 6.103], [10.165, 4.596, 10.316], [7.347, 8.42, 12.227], [2.744, 2.18, 15.291], [2.348, 1.003, 14.259], [2.709, 7.046, 10.591], [0.472, 5.466, 15.614], [1.435, 9.415, 7.954], [3.192, 10.084, 6.066], [8.231, 4.339, 5.414], [1.167, 3.739, 13.55], [5.116, 2.912, 7.84], [6.744, 0.899, 8.629], [8.474, 6.629, 9.743], [7.1, 5.345, 6.096], [7.702, 2.66, 7.141], [7.386, 6.855, 8.599], [0.791, 0.561, 14.209], [7.171, 6.848, 5.415], [1.593, 2.872, 12.315], [5.004, 5.731, 9.648], [7.142, 1.779, 12.841], [10.299, 2.953, 15.896], [2.902, 9.573, 8.964], [9.231, 5.818, 10.953], [7.792, 9.705, 11.491], [1.708, 10.411, 6.698], [7.702, 8.119, 7.632], [9.097, 1.572, 5.325], [6.508, 4.588, 11.888], [5.922, 5.564, 12.999], [4.488, 10.1, 8.295], [6.295, 1.896, 7.438], [9.91, 6.797, 11.977], [8.626, 2.321, 12.438], [5.653, 8.899, 6.121], [4.717, 10.113, 6.686], [10.487, 3.394, 6.628], [7.077, 1.363, 14.351], [6.913, 8.308, 16.145], [4.063, 6.176, 10.871], [5.259, 6.342, 23.536], [9.47, 6.3, 19.576], [5.895, 6.321, 18.055], [6.698, 9.845, 22.009], [10.854, 2.658, 17.978], [7.182, 8.166, 17.814], [6.154, 6.833, 15.991], [8.305, 1.083, 19.403], [2.961, 8.215, 19.408], [4.431, 0.953, 17.826], [6.99, 2.861, 19.885], [6.914, 6.38, 19.813], [2.818, 6.344, 23.484], [1.448, 2.844, 22.004], [10.51, 9.843, 23.536], [5.583, 1.094, 21.718], [2.054, 6.322, 19.722], [5.669, 2.807, 18.162], [4.162, 9.908, 19.757], [10.832, 8.094, 21.721], [10.908, 9.845, 18.277], [5.584, 8.093, 21.722], [1.662, 9.862, 19.913], [10.834, 4.594, 21.72], [8.514, 8.073, 19.42], [2.818, 2.844, 23.477], [4.658, 7.874, 18.428], [9.364, 4.592, 23.113], [6.701, 2.843, 22.014], [8.366, 4.602, 19.365], [10.51, 6.343, 23.535], [5.624, 9.844, 18.342], [1.87, 8.446, 17.798], [5.584, 4.592, 21.721], [2.859, 1.091, 21.522], [9.758, 8.287, 17.823], [1.449, 6.344, 22.01], [2.818, 9.847, 23.482], [4.111, 4.591, 23.11], [8.069, 2.846, 23.492], [8.111, 4.589, 21.529], [2.726, 1.758, 12.702], [2.865, 4.435, 19.349], [2.083, 4.132, 15.359], [8.111, 1.099, 21.529], [1.594, 2.829, 19.814], [8.11, 8.093, 21.528], [5.259, 9.843, 23.533], [4.112, 1.092, 23.107], [9.512, 9.901, 19.768], [6.698, 6.342, 22.011], [6.971, 4.554, 17.863], [4.113, 8.092, 23.111], [8.068, 9.847, 23.482], [5.799, 9.487, 16.262], [2.861, 4.595, 21.523], [6.976, 9.809, 19.87], [9.363, 8.093, 23.112], [10.512, 2.842, 23.533], [10.832, 1.093, 21.718], [8.144, 8.556, 15.195], [9.591, 4.576, 17.592], [5.259, 2.841, 23.536], [4.141, 2.816, 19.543], [6.905, 1.093, 17.973], [3.049, 1.091, 19.366], [8.069, 6.344, 23.484], [1.634, 1.053, 17.897], [9.473, 2.813, 19.446], [2.861, 8.093, 21.527], [1.448, 9.844, 22.008], [9.364, 1.093, 23.112], [9.247, 0.933, 15.279], [5.376, 2.982, 16.271], [2.421, 7.661, 12.016], [4.973, 0.944, 15.498], [8.361, 6.895, 13.639], [1.21, 9.65, 12.225], [4.419, 1.547, 10.802], [1.881, 4.104, 17.536], [4.43, 5.048, 18.307], [0.518, 1.909, 11.522], [8.396, 4.868, 15.058], [0.548, 6.478, 17.783], [9.621, 0.916, 17.628], [4.082, 6.832, 13.447], [6.096, 4.651, 15.176], [3.551, 5.232, 14.834]]}, "run_times": ["melt and quench of 2 cells with the learned potential PET-MAD, 64 runs (160 atoms): 1,913 to 5,039 s each on 4 vCPUs (AMD EPYC, Intel Xeon).", "r²SCAN relaxation, 128 runs (160 atoms): 140 to 830 s each on 16 vCPUs (AMD EPYC, Intel Xeon).", "HSE06 single point, 4 runs (160 atoms): 437 to 638 s each on 16 vCPUs (AMD EPYC)."]}